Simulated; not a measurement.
{"formula": "CuSbS3", "space_group": "R-3", "property": "point defect", "of": {"defect": "F on S's site"}, "method": {"name": "HSE06 supercell at one k-point, with the atoms held where r²SCAN+rVV10 left them after a search in PBEsol, and corrected for its size", "program": "VASP 6.6.1, with our DFT code for the band gap and the permittivities, and pydefect 0.10.1 for the correction"}, "notes": ["Charges from +1 to −1 were calculated, in a supercell of 60 atoms whose images lie 11.3 Å apart. There, at one mean-value k-point, away from Γ, VASP relaxed twelve defect structures with PBEsol, and then, with r²SCAN+rVV10, the best at each charge that the defect held. A relaxation stops, often at its first step in the second functional, once it is predicted to gain under 4 meV more in the first or 8 meV in the second, and that gain is counted. One that runs out of steps may have up to 50 meV left. The size correction (after Kumagai and Oba) uses a static permittivity of 7.3 to 18.4 by axis, from our DFT code's perturbation theory with r²SCAN. That functional gives this crystal a direct gap of only 0.34 eV, so the permittivity is a rough one, from a coarse k-mesh that avoids the points of high symmetry.", "Only the nearest neighbours are listed, so longer bonds may be left out.", "The remaining notes are on the crystal's structure and ground state.", "r²SCAN+rVV10 puts Cu's and Ag's filled d levels too high, so such a compound's gap is typically 0.6 to 1.1 eV too narrow, and can close."], "caution": "Some of these results are doubtful; see the notes after them.", "values": {"host_band_gap_eV": 0.87, "stable_charges": [1, 0], "further_charges_may_be_stable": true, "transition_levels": [{"charges": "+1/0", "above_valence_band_eV": null, "below_conduction_band_eV": null}]}, "structure": {"cell": {"a": 6.282, "c": 18.16}, "sites": [["Cu", "6c", 0, 0, 0.0752], ["Sb", "6c", 0, 0, 0.3345], ["S", "18f", 0.0033, 0.3522, 0.9168]], "relaxed_in": "r²SCAN+rVV10", "starting_structure": "a calculated one from the Alexandria database"}, "ground_state": {"method": "r²SCAN+rVV10", "program": "our DFT code", "energy_above_hull_meV_per_atom": 38, "magnetic_order": "none"}, "notes_on_the_results": {"notes": ["VASP then ran HSE06 on two of the defect's structures and on the perfect cell, with the atoms held. Those are the states that were stable in r²SCAN or might become so, and the hybrid hasn't tested any other charge. The valence-band top is the perfect cell's highest level, moved by r²SCAN's step from its k-point to the true top, and the gap of 0.9 eV is HSE06's by our DFT code. These values leave out spin–orbit coupling, which narrows the ground state's gap by 0.02 eV.", "As the Fermi level rises through the gap, the defect's charge goes from +1 to 0. (+1/0) isn't settled: at a charge of 0, not every starting structure settled in the search for a distortion that traps its electron. It isn't known whether the defect can turn negative.", "Counting from the valence-band top, the study from r²SCAN+rVV10's energies, in the same gap, has (+1/0) not settled.", "At a charge of +1, it has 2 Sb at 2.22 to 2.26 Å, where S had 1 Cu at 2.21 Å and 2 Sb at 2.54 Å (of which 1 Cu is now 2.92 Å away), and lies 0.6 Å off the site.", "These further numbers aren't settled. By HSE06's own states, at +1 and 0, (+1/0) lies 0.23 eV inside the conduction band. The energy of so spread an electron depends on the cell. At its one k-point, the perfect crystal's lowest empty level lies 0.27 eV above the conduction-band bottom, and the electron gains up to 0.11 eV by exchange with itself."], "on_the_method": {"known_error": "Twenty donors' levels were 0.13 eV from measured ones on average, but the eight deeper than 0.1 eV were 0.3 off and the worst 1.2."}}, "run_times": {"this_property": ["Our DFT code, r²SCAN single point, 2 runs (10 atoms): 8 s (4×4×4 k-mesh) and 12 s (200 k-points) on 4 vCPUs (AMD EPYC).", "Our DFT code, r²SCAN single point with band energies (10 atoms, 100 k-points, bands at 112 k-points): 9 s on 16 vCPUs (AMD EPYC).", "Our DFT code, r²SCAN single point with band energies (10 atoms, 100 k-points, bands at 13 k-points): 15 s on 4 vCPUs (AMD EPYC).", "Our DFT code, HSE06 single point with band energies (10 atoms, 81 k-points, bands at 2 k-points): 77 s on 16 vCPUs (AMD EPYC).", "Our DFT code, HSE06 single point (10 atoms, 81 k-points): 57 s on 16 vCPUs (AMD EPYC).", "Our DFT code, r²SCAN single point with band energies (10 atoms, 98 k-points, bands at 4 k-points): 6 s on 4 vCPUs (AMD EPYC).", "Our DFT code, r²SCAN DFPT permittivity and Born charges with their ground state (10 atoms, 50 k-points): 2.4 min on 16 vCPUs (AMD EPYC).", "Our DFT code, r²SCAN DFPT Γ-point phonons with their ground state (10 atoms, 50 k-points): 8.3 min on 16 vCPUs (AMD EPYC).", "pydefect, finite-size charge corrections, 11 runs: 2 to 3 s each on 4 vCPUs (AMD EPYC), summing to 24 s.", "Its runs, timed or not, include those on the perfect crystal, and the semilocal search for the defect's structures."]}}